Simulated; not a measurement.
{"title": "the first reaction of F₂ near the Ge–Ge back bond of (*Ge)GeF₃, on Ge(100)-(2×1), with one F on each dimer atom (after 2 F₂)", "sort": "an etchant's first reaction at a bond", "process": "chemical etching, by neutral molecules or atoms in a vacuum, with no ions, light or solvent", "equation": "the surface + F₂(g) → F (on a further Ge46 and a further Ge54) + F (on the site's own Ge49), with the surface's Ge46–Ge54 parted", "notation": "A star marks an atom that is bound to the rest of the solid, a dot a dangling bond, and (g) one molecule or atom in the gas.", "surface": "Ge(100)-(2×1), with one F on each dimer atom. It was made from the H-ended face, with F in place of each H. The surface had already been through (*Ge)₂(*GeF)GeF + F₂(g) → (*Ge)₂GeF₂ + *GeF₂. Then came (*Ge)₂GeF₂ + F₂(g) → (*Ge)GeF₃ + *GeF. Each earlier step gave the lowest such product that a search found, whatever its barrier. F84 also leans on Ge49, at 2.2 Å, which the site's formula leaves out.", "molecules": ["F₂, fluorine"], "method": {"slab": "The slab was cut from the bulk crystal, with 7 atomic layers and an H-capped back. The lowest 2 layers and their H are held. For this record DFT relaxed all but the 32 held atoms of the slab's 84 (Ge₅₆H₁₆F₁₂), in a periodic cell of 11.31 by 11.31 Å at 90° (1.28 nm²) that is 27.5 Å high. The cell's sides and the held atoms' places were set beforehand, with our DFT code, another plane-wave PAW code.", "dft": "Plane-wave PAW DFT in VASP 6.6.1, with a cutoff of 500 eV, a 2×2 mesh of k-points shifted from Γ by 0.5 and 0.5 of a step, Gaussian smearing of 0.01 eV and a dipole correction. Each gas is one molecule in a box, at the same cutoff. The PAW datasets are VASP's F_GW_new, Ge_GW, Ge_d and H_GW, whose projectors are applied in real space on slabs. Of an element's two, the one with the d shell as valence is for its atoms in the bonds that the search named, those that leave, those bound to N, O or F before the step, and a gas's. Structures were converged on r²SCAN+rVV10's own forces, to 0.045 eV/Å unless a doubt says otherwise, by our optimiser, in which a learned potential only chooses the next point. Each energy is then a single point from a fresh start, with its total moment held at a whole number. Where a closed shell on a slab had orbitals that polarise easily, or a narrow gap, a start with opposed moments was tried too, and a triplet if that won, if the gap was narrow or, in r²SCAN+rVV10, if one atom had filled and empty levels close together. A molecule with a small gap was tried at other total moments. Other methods began from r²SCAN+rVV10's moments, and on a slab kept an open shell's total. The lowest state is given, and that search can miss a lower one. The values in HSE06-D3(BJ), rev-vdW-DF2 and RPBE are such single points on r²SCAN+rVV10's structures, and not those methods' own minima or saddles. RPBE has no dispersion term, so can put a state that dispersion binds, as it does a large adsorbed molecule, far too high. Short launches in RPBE start each run, seed its spins, and print the charges of r²SCAN+rVV10's orbitals, which they then hold still. Their energies and forces, of which VASP can warn, aren't used. HSE06's exact exchange is on VASP's coarser grid (PRECFOCK = Fast), which by an estimate puts about 1% of such cases off by 0.02 to 0.05 eV, or over 10% of a small value.", "search": "Paths were searched with the potential PET-MAD (PET-MAD-S 1.6, learned from r²SCAN without spin), with D3(BJ) added. From 3 choices of reacting atoms it relaxed 112 poses with the bonds half made, tried to climb from 22 of them to saddles, and drove the bonds from 10 other starts, and found 10 paths, repeats included. The choices were of these sorts: end on; side on. 3 of the lowest paths were then tried in DFT. The record gives one that runs downhill from the gas if there is one, and otherwise the lowest, preferring those without side reactions. A lower path, or another reaction altogether, may exist. Any barrier between the gas and the path's start wasn't searched for in DFT. Beside those counts, a second search from 40 new starts, with another learned potential, offered DFT no further path. Paths that begin after some other reaction were refused.", "zero_point_terms": "They are harmonic, from the vibrations of 11 atoms at and around the reacting bonds, with all the others held. DFT's are from central differences of 0.03 Å, which soften the turning of an X–H, so that a free H₂'s or HF's reads up to about 200i cm⁻¹. "}, "known_errors": ["Where 17 saddles from the same search were set against experiments, mostly for small molecules on silicon and metals, r²SCAN+rVV10's energy from the gas was off by 0.38 eV on average (70% of their mean size), and too low in 16. Against seven measured activation energies of eliminations from silanes, halodisilanes and germanes in the gas, r²SCAN+rVV10 with zero-point terms was off by 0.18 eV on average (8%), and missed our mark on the changes between like reactions (0.28 eV off, or about 100% of their mean size). On those molecules ωB97M-V (7%) and CCSD(T) (5%) met our marks. The highest step of one atom's removal didn't predict the measured activation energies of eight whole etches of Si and SiO₂, and missed our mark. Three of those, all by halogens or their atoms, had a stage for which no path to a stable product was found, and the other five were off by 0.8 eV on average (about 80%). These checks, and any counts of repeated searches, are from calculations in our DFT code, another code. The quickest 26 of 28 steps that were searched afresh in both codes had the same sort of outcome, though in one a search found only a part of the path. Their r²SCAN+rVV10 barriers and other energies differed by a mean 0.018 eV (under 2%), and by at most 0.05 eV but for two reaction energies (0.13 and 0.28 eV), whose searches probably found different products. The other 2 weren't compared.", "In a random 44 steps with a whole barrier, a harder search from another seed moved that by a mean 0.04 eV (3%), and lowered no highest saddle by over 0.05 eV, but in two it found only a barrier 0.3 or 0.5 eV (5 or 48%) higher. Of eight with a partial or stray path, it lowered one by 1.05 eV (75% of those barriers' mean). Of 11 with no barrier, it gave a saddle in one. ", "Energies are electronic ones, extrapolated to no smearing, with no zero-point, thermal or entropy terms and no spin–orbit coupling. They hold for this slab and coverage, and the slab's size wasn't varied for this case.", "A surface that earlier steps prepared may not be in its lowest form. ", "Only this bond was searched, so the etchant may react more easily at another. "], "doubts": ["Some of these results are doubtful; see the notes after them."], "reacting_bonds": {"mechanism_searched": "A search for the cleavage of just this bond found no path from the whole etchant and surface. So this one asked only for one F–F bond's parting beside it, and the equation tells what followed.", "how_the_search_began": "side on", "bonds_to_break": ["F85–F86"], "pairs_that_the_search_drew_together": ["Ge49–F85", "Ge41–F86"], "bonds_free_to_break_or_stay": ["Ge49–Ge41"]}, "outcome": "No barrier was found along this path. DFT followed it downhill to the reacted state. It starts 0.28 eV below the reactants apart, with the gas's nearest atom 2.3 Å from one of the surface's. That took a rough scan of the bonds' lengths out of a shallow minimum, which rose by no more than 0.01 eV.", "values": [{"quantity": "barrier from the path's start to its end", "definition": "No saddle was found, in r²SCAN+rVV10. The other methods didn't test that.", "eV": {"r²SCAN+rVV10": 0.0}}, {"quantity": "adsorption energy", "definition": "The energy of the path's start less that of the reactants apart. It's negative where the gas binds, before it reacts. Only places near the reacting sites were searched.", "eV": {"r²SCAN+rVV10": -0.28, "HSE06-D3(BJ)": 0.0, "rev-vdW-DF2": -0.17, "RPBE": 0.28}, "agreement": "The slab's 3 methods with dispersion span 0.28 eV, or 100% of r²SCAN+rVV10's value. RPBE, without dispersion, has the opposite sign to r²SCAN+rVV10.", "zero_point_term_to_add_eV": {"r²SCAN+rVV10": 0.03}}, {"quantity": "reaction energy", "definition": "The energy of the path's end less that of the reactants apart. It's negative where the step releases energy. The product is the minimum in which this path ends, and may not be the lowest.", "eV": {"r²SCAN+rVV10": -5.05, "HSE06-D3(BJ)": -4.64, "rev-vdW-DF2": -4.78, "RPBE": -4.14}, "agreement": "The slab's 3 methods with dispersion agree on the sign, and span 0.41 eV, or 8% of r²SCAN+rVV10's value. RPBE, without dispersion, has the same sign as r²SCAN+rVV10.", "zero_point_term_to_add_eV": {"r²SCAN+rVV10": 0.04}}], "states": {"about": "All of these are r²SCAN+rVV10's, unless a key names another method. An atom's number is its place in the cell, and a bonded neighbour is any atom within about 1.3 times the sum of the covalent radii, which at a saddle can be a mere contact. Energies count from the surface before the step, with any arriving gas far away. A slab's gap and edges are those of the whole thin slab at its k-points, surface states and underside included, so they aren't the material's own. Those points omit Γ, so they can overstate even the slab's gap, and serve only to compare states. Where a molecule has no bound empty level, its LUMO is a state of its box. The dipole is the whole cell's, and is positive where its positive end is on top. Bader's charges are left out where their basins were doubtful, and on a slab with covalent bonds between like atoms, where their signs can mislead. Hirshfeld's are on another scale, and are usually several times smaller. ", "in_order": [{"state": "the surface before the step", "is": "a minimum", "lengths_Å": {"Ge49–Ge41": 2.43}, "bonded_neighbours_Å": {"Ge41": "Ge49 2.43, Ge56 2.44, Ge36 2.45, Ge33 2.46", "Ge49": "F73 1.70, F81 1.77, F83 1.78, F84 2.22, Ge41 2.43"}, "hirshfeld_charges_e": {"Ge41": 0.01, "Ge49": 0.5}, "gap_eV": {"r²SCAN+rVV10": 1.44, "HSE06-D3(BJ)": 1.82}, "band_edges_from_the_vacuum_eV": {"r²SCAN+rVV10": {"highest_filled": -7.5, "lowest_empty": -6.06}, "HSE06-D3(BJ)": {"highest_filled": -7.82, "lowest_empty": -5.99}}, "dipole_e_Å": -1.9}, {"state": "the arriving gas", "is": "a molecule of F₂", "lengths_Å": {"F85–F86": 1.4}, "bonded_neighbours_Å": {"F85": "F86 1.40", "F86": "F85 1.40"}, "hirshfeld_charges_e": {"F85": 0.0, "F86": 0.0}, "homo_lumo_gap_eV": {"r²SCAN+rVV10": 4.66, "HSE06-D3(BJ)": 7.13}}, {"state": "the path's start", "is": "a minimum", "energy_eV": -0.28, "lengths_Å": {"F85–F86": 1.43, "Ge49–F85": 3.48, "Ge41–F86": 3.35, "Ge49–Ge41": 2.43}, "bonded_neighbours_Å": {"Ge41": "Ge49 2.43, Ge56 2.44, Ge36 2.46, Ge33 2.47", "Ge49": "F73 1.70, F81 1.77, F83 1.78, F84 2.22, Ge41 2.43", "F85": "F86 1.43", "F86": "F85 1.43"}, "hirshfeld_charges_e": {"Ge41": 0.01, "Ge49": 0.48, "F85": 0.03, "F86": 0.02}, "gap_eV": {"r²SCAN+rVV10": 0.96, "HSE06-D3(BJ)": 1.83}, "dipole_e_Å": -1.89}, {"state": "the path's end", "is": "a minimum", "energy_eV": -5.05, "lengths_Å": {"F85–F86": 3.22, "Ge49–F85": 4.5, "Ge41–F86": 2.99, "Ge49–Ge41": 2.49}, "bonded_neighbours_Å": {"Ge41": "Ge56 2.44, Ge36 2.45, Ge33 2.46, Ge49 2.49", "Ge49": "F73 1.72, F86 1.75, F81 1.77, F83 1.94, F84 2.19, Ge41 2.49", "F85": "Ge54 1.90, Ge46 1.95", "F86": "Ge49 1.75"}, "hirshfeld_charges_e": {"Ge41": 0.01, "Ge49": 0.51, "F85": -0.12, "F86": -0.24}, "gap_eV": {"r²SCAN+rVV10": 1.47, "HSE06-D3(BJ)": 1.86}, "dipole_e_Å": -2.11, "other_bonds_since_the_reactants": "Ge46–F85, Ge49–F86 and Ge54–F85 formed, and Ge46–Ge54 parted"}]}, "structures": {"about": "Positions in Å of the reacting groups and the atoms that hold them, with the vacuum along +z. The minima and saddles are r²SCAN+rVV10's. The slab is periodic in its plane, so two bonded atoms may be printed a cell apart.", "the path's start": "Ge33 2.82 5.66 12.73; Ge36 5.69 2.83 12.58; Ge41 4.16 4.08 14.06; Ge46 1.36 7.11 14.07; Ge49 5.58 4.69 15.93; Ge54 2.31 9.02 15.23; Ge56 3.26 2.14 15.25; F73 5.44 5.64 17.33; F81 5.72 3.06 16.60; F83 7.31 4.79 15.49; F84 5.72 6.66 14.90; F85 2.69 6.34 16.94; F86 2.65 4.92 16.92", "the path's end": "Ge33 2.90 5.55 12.71; Ge36 5.65 2.86 12.58; Ge41 4.34 4.18 14.16; Ge46 1.19 6.84 13.90; Ge49 5.59 4.88 16.19; Ge54 2.43 9.54 15.55; Ge56 3.29 2.30 15.30; F73 6.65 5.70 17.27; F81 5.57 3.21 16.79; F83 7.18 4.49 15.14; F84 5.77 6.72 15.02; F85 2.16 7.67 15.37; F86 4.08 5.53 16.82"}, "notes_on_the_results": {"doubts": ["By the path's end, Ge46–Ge54 parted too. The search didn't ask for that, and the energies include it."]}, "run_times": ["r²SCAN+rVV10 relaxation in VASP, with the learned potential PET-MAD choosing the steps (80 atoms): 1,267 s on 16 vCPUs (AMD EPYC).", "r²SCAN+rVV10 single point in VASP, after a rough start in RPBE, 16 runs (80 to 86 atoms): 307 to 770 s each on 32 vCPUs (AMD EPYC, Intel Xeon).", "search for the lowest product with the learned potential PET-MAD and D3(BJ), 3 runs (82 to 86 atoms): 127 to 358 s each on 16 vCPUs (AMD EPYC).", "r²SCAN+rVV10 relaxation in VASP, with the learned potential PET-MAD choosing the steps, 13 runs (80 to 86 atoms): 483 to 1,543 s each on 32 vCPUs (AMD EPYC, Intel Xeon).", "r²SCAN+rVV10 relaxation of a molecule in VASP, with the learned potential PET-MAD choosing the steps, 3 runs (2 to 5 atoms): 99 to 133 s each on 8 vCPUs (AMD EPYC, Intel Xeon).", "r²SCAN+rVV10 single point of a molecule in VASP, after a rough start in RPBE, 3 runs (2 to 5 atoms): 93 to 115 s each on 8 vCPUs (AMD EPYC, Intel Xeon).", "relaxations with the learned potential PET-MAD and D3(BJ) (84 atoms): 218 s on 8 vCPUs (AMD EPYC).", "search for the step's paths with the learned potential PET-MAD and D3(BJ), 2 runs (86 atoms): 1,013 to 4,868 s each on 16 vCPUs (AMD EPYC).", "starts for a second search with the learned potential PET-MAD and D3(BJ), 2 runs (86 atoms): 221 to 278 s each on 8 vCPUs (AMD EPYC, Intel Xeon).", "searches for saddles and their ends with a learned potential, and not DFT, 2 runs (86 atoms): 92 to 144 s each on one shared H100.", "first guesses at the step's saddles with the learned potential PET-MAD and D3(BJ) (86 atoms): 257 s on 16 vCPUs (AMD EPYC).", "relaxations with a learned potential, and not DFT (81 atoms): 11 s on one shared H100.", "checks of the proposed structures with the learned potential PET-MAD and D3(BJ) (86 atoms): 52 s on 8 vCPUs (Intel Xeon).", "rev-vdW-DF2 single point of a molecule in VASP, after a rough start in RPBE, 2 runs (2 to 5 atoms): 37 to 82 s each on 8 vCPUs (AMD EPYC, Intel Xeon).", "RPBE single point of a molecule in VASP, after a rough start in RPBE, 2 runs (2 to 5 atoms): 24 to 48 s each on 8 vCPUs (AMD EPYC, Intel Xeon).", "HSE06-D3(BJ) single point of a molecule in VASP, after a rough start in RPBE, 2 runs (2 to 5 atoms): 30 to 34 s each on 8 vCPUs (AMD EPYC, Intel Xeon).", "rev-vdW-DF2 single point in VASP, after a rough start in RPBE, 5 runs (81 to 86 atoms): 259 to 566 s each on 16 vCPUs (AMD EPYC, Intel Xeon).", "RPBE single point in VASP, after a rough start in RPBE, 5 runs (81 to 86 atoms): 217 to 450 s each on 16 vCPUs (AMD EPYC, Intel Xeon).", "HSE06-D3(BJ) single point in VASP, after a rough start in RPBE, 5 runs (81 to 86 atoms): 1,707 to 3,698 s each on 32 vCPUs (AMD EPYC, Intel Xeon).", "r²SCAN+rVV10 force constants by finite differences in VASP, 5 runs (81 to 86 atoms): 4,106 to 10,614 s each on 32 vCPUs (AMD EPYC, Intel Xeon).", "r²SCAN+rVV10 force constants by finite differences in VASP, 2 runs (2 to 5 atoms): 323 to 847 s each on 8 vCPUs (AMD EPYC, Intel Xeon).", "r²SCAN+rVV10 search for saddles and their ends in VASP, with the learned potential PET-MAD choosing the steps (86 atoms): 11,302 s on 32 vCPUs (AMD EPYC).", "search for open lines to the bond with the learned potential PET-MAD and D3(BJ) (86 atoms): 434 s on 16 vCPUs (Intel Xeon)."]}